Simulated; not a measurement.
{"formula": "ZnSb2O6", "space_group": "P4_2/mnm", "property": "point defect", "of": {"defect": "W on Sb's site"}, "method": {"name": "r²SCAN supercell at one k-point, searched from several starting structures in PBEsol, relaxed in VASP, given its energies by single points in our DFT code, corrected for its size, and set against HSE06's band edges", "program": "VASP 6.6.1 for the supercells' structures, with our DFT code for their energies, our DFT code for the band edges and the permittivity, and pydefect 0.10.1 for the correction", "known_error": "Twenty donors' levels were 0.15 eV from measured ones on average, but the seven deeper than 0.1 eV were 0.4 off and the worst 1.4; formation energies were 0.5 eV off for Schottky and Frenkel pairs, nearly all in halides, and a like calculation of neutral oxygen vacancies was 0.8 eV off. All those tests but the oxygen vacancies' had VASP's energies for the supercells, and not our DFT code's. The cells weren't relaxed again in our DFT code, which would usually change the energies only slightly. A capture's relaxation and emission peak are more sensitive to that."}, "notes": ["Charges from +1 to −1 were calculated, in a supercell of 90 atoms whose images lie 10.4 Å apart. There, at one mean-value k-point, away from Γ, VASP relaxed eleven defect structures with PBEsol, and then, with r²SCAN, the best at each charge that the defect held. A relaxation stops, often at its first step in the second functional, once it is predicted to gain under 4 meV more in the first or 8 meV in the second, and that gain is counted. One that runs out of steps may have up to 50 meV left. The size correction (after Kumagai and Oba) uses a static permittivity of 10.0 to 12.6 by axis.", "Spin–orbit coupling is left out, though it is strong in the 5d shell of W, so any level or spin that involves that shell is less sure.", "The remaining notes are on the crystal's structure and ground state.", "The gap of an oxide of Zn, Cd, In or tetravalent Sn in r²SCAN is often half the real one."], "caution": "Some of these results are doubtful; see the notes after them.", "structure": {"cell": {"a": 4.682, "c": 9.294}, "sites": [["Zn", "2a", 0, 0, 0], ["Sb", "4e", 0, 0, 0.3322], ["O", "4f", 0.3111, 0.3111, 0], ["O", "8j", 0.3007, 0.3007, 0.3267]], "relaxed_in": "r²SCAN", "starting_structure": "a measured one from the Crystallography Open Database"}, "values": {"host_band_gap_eV": 2.77, "stable_charges": [1, 0], "further_charges_may_be_stable": true, "transition_levels": [{"charges": "+1/0", "above_valence_band_eV": 2.61, "below_conduction_band_eV": 0.16, "kind": "electron localised at the defect"}], "formation_energy_with_fermi_level_at_valence_band_top_eV": {"+1": -2.11, "0": 0.5}, "formation_energy_with_fermi_level_in_mid_gap_eV": -0.73, "growth_for_these_energies": {"favours_the_defect": "most", "chemical_potentials_from_elements_at_0_K_eV": {"W": -3.84, "Sb": -0.91}, "in_equilibrium_with": ["solid WSb₂O₆", "solid ZnWO₄ from the Materials Project"]}, "unpaired_electrons": {"+1": 0, "0": 1}, "capture_of_a_carrier": {"charge_before": 0, "captures": "hole", "zero_phonon_line_eV": 2.61, "relaxation_energy_eV": 0.75, "mean_phonon_energy_meV": 71, "huang_rhys_factor": 10.6, "classical_barrier_to_nonradiative_capture_eV": 1.14, "emission_peak_if_radiative_eV": 1.85, "emission_width_at_300_K_eV": 0.58}}, "ground_state": {"method": "r²SCAN", "program": "our DFT code", "energy_above_hull_meV_per_atom": 0, "magnetic_order": "none"}, "notes_on_the_results": {"notes": ["Aligned by the mean electrostatic potential, HSE06's valence-band top lies 0.93 eV below r²SCAN's, and its conduction-band bottom 0.28 eV above r²SCAN's, whose gap is 1.56 eV with the supercell's settings. These values leave out spin–orbit coupling, which hardly changes the ground state's gap. Unless it is said below, a deep level stays put while those edges move, so its depth changes by that edge's shift.", "The formation energies and levels are from single points in our DFT code with r²SCAN, at the same k-point, on the structures that VASP relaxed: the perfect cell's and the defect's at a charge of +1, and also as the trapped electron distorts it. The elements' energies are our DFT code's too, as the chemical potentials are. The structures, the spins, the orbitals that decide which states count and the relaxation that follows a capture are VASP's. So are r²SCAN's own gap and band edges above, and the energy by which the perfect crystal traps a carrier, which therefore compares only roughly with the energies here. Any other structure's energy is VASP's, plus the two codes' difference at the nearest of those charges.", "At the level (+1/0) the electron is localised on a single W (one with 6 O neighbours). Its energy is taken from the orbital that it fills, in the distorted cell with that orbital empty, since r²SCAN would spread it out, and moves with the conduction-band bottom from r²SCAN to HSE06. It isn't known whether the defect can turn negative, since no starting structure put a second electron into the first one's distortion.", "At a charge of +1, it has 6 O at 1.89 to 1.96 Å, where Sb had 6 O at 1.99 Å. At a charge of 0 the defect has the localised electron. 69% of its orbital is on one W. The W's 6 bonds to O, of 1.89 to 1.96 Å, lengthen by between 0.00 and 0.11 Å.", "At a charge of 0 the defect can capture a hole from the valence-band top, which frees 2.61 eV. The atoms then move, by 1.9 amu^½ Å in mass-weighted distance, and give 0.75 eV to phonons, so the emission peaks at 1.85 eV. Of that relaxation, 0.29 eV is the correction for the cell's size, mostly for the ions' polarisation beyond it. The motion and its forces are only those within the cell. By the forces that set off that motion, the phonons' mean energy is 71 meV, and so the Huang–Rhys factor is 11. That makes the band 0.54 eV wide at half its height in the cold, and 0.58 eV at 300 K. The two states' parabolas cross 1.1 eV up, which is the classical barrier to capture without light. Any error in HSE06's gap passes into these energies. Stiff modes rule the phonons' mean energy, so the Huang–Rhys factor is a lower bound. This isn't the light of a transition within W's own d or f shells, which wasn't calculated. The hole is taken from its band's edge, though by this method it first traps itself in this crystal, by 0.23 eV, which would lower the zero-phonon line by as much. In our tests in GaN, this method's emission peaks were 0.15 to 0.9 eV too low.", "Where W has a partly filled d or f shell, its levels are less sure, since r²SCAN misplaces such a shell. At a charge of −1 the extra electrons spread widely from each of the search's usual starting structures that settled in PBEsol, whose conduction band lies too low. So four distorted starting structures were relaxed again at a k-point where that band lies 0.97 eV higher. None gave a settled structure with those electrons localised in the gap. A DX centre isn't ruled out.", "O₂ is taken as no richer than at 1000 K and 1 bar, and all else is at 0 K. With the Fermi level less than 2.11 eV above the valence-band top its energy is below zero, so it would form until it had pushed the Fermi level back.", "Only the nearest neighbours are listed, so longer bonds may be left out. HSE06 often makes so wide a gap too narrow, by a few tenths of an eV or, in the widest, by over 2 eV, so levels may lie further from one edge or both than is given, and one just inside the true gap may be missed. The edges' error also passes into the formation energies of charged states, and of those with a shallow or localised carrier."]}, "run_times": {"this_property": ["Our DFT code, r²SCAN single point (18 atoms, 75 k-points): 7 s on 4 vCPUs (Intel Xeon 6975P-C).", "Our DFT code, HSE06 single point with band energies (18 atoms, 75 k-points, bands at 2 k-points): 68 s on 16 vCPUs (AMD EPYC).", "Our DFT code, r²SCAN single point with band energies (18 atoms, 108 k-points, bands at 4 k-points): 11 s on 4 vCPUs (Intel Xeon Platinum 8488C).", "Our DFT code, r²SCAN DFPT Γ-point phonons, permittivity and Born charges with their ground state (18 atoms, 64 k-points, further k-points of its own for the field's response): 2.4 min on 4 vCPUs (AMD EPYC).", "pydefect, finite-size charge corrections, 18 runs: 2 to 3 s each on 4 vCPUs, summing to 48 s.", "Our DFT code, r²SCAN single point, 3 runs (90 atoms, 1 k-point): from 7 s to 64 s (charged cell) on 4 vCPUs (Intel Xeon), summing to 90 s.", "Our DFT code, r²SCAN single point with band energies (18 atoms, 108 k-points, bands at 15 k-points): 25 s on 4 vCPUs (Intel Xeon).", "Its runs, timed or not, include those on the perfect crystal, and any on an element, but not those behind its hull of competing phases."]}}